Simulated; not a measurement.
{"formula": "LaAsO3", "space_group": "R3m", "property": "electric field gradients and quadrupole couplings", "method": {"name": "r²SCAN", "program": "dft", "known_error": "In our tests on 74 crystals, 83 quadrupole couplings of various elements lay typically 10% from the measured ones, and within 25% four times in five, though small ones can be far off."}, "notes": ["The gradients are for atoms at rest. Vzz is the tensor's principal value of largest size. A coupling is the size of eQVzz/h, for the isotope's tabulated quadrupole moment Q (Stone, IAEA, INDC(NDS)-0833, 2021).", "The remaining notes are on the crystal's structure and ground state.", "The gap in r²SCAN is typically 20 to 30% too narrow, by our tests."], "caution": "The crystal's structure or ground state is in some doubt; see the notes after the results.", "values": {"sites": {"La": {"Vzz_1e21_V_per_m2": 16.7, "asymmetry": 0.0, "isotope": "139La", "quadrupole_coupling_size_MHz": 83.4, "highest_NQR_line_MHz": 17.9}, "As": {"Vzz_1e21_V_per_m2": -27.5, "asymmetry": 0.0, "Vzz_axis": "along c", "isotope": "75As", "quadrupole_coupling_size_MHz": 207, "highest_NQR_line_MHz": 103}, "O": {"Vzz_1e21_V_per_m2": 9.0, "asymmetry": 0.15, "isotope": "17O", "quadrupole_coupling_size_MHz": 5.57, "highest_NQR_line_MHz": 1.66}}}, "structure": {"cell": {"a": 6.46, "c": 8.37}, "sites": [["La", "3a", 0, 0, 0], ["As", "3a", 0, 0, 0.3627], ["O", "9b", 0.1987, 0.8013, 0.9142]], "relaxed_in": "r²SCAN", "starting_structure": "a calculated one from the Alexandria database"}, "ground_state": {"method": "r²SCAN", "program": "dft", "energy_above_hull_meV_per_atom": 136, "magnetic_order": "none"}, "notes_on_the_results": {"notes": ["By Löwdin's projections, As's p orbital along the axis of Vzz holds 1.03 electrons, and the two across it 0.59 each on average. These counts move charge from anions to cations, so they compare only between sites with like neighbours, and to about 0.03 electron. In our tests such counts followed large changes of a gradient, but not always those of about 10%.", "The remaining notes are on the crystal's structure and ground state.", "The crystal lies 136 meV per atom above another structure of this formula, one from Alexandria in space group P2_1/c.", "Another structure of this formula, one from the Materials Project in space group P2_1/m, lies 132 meV per atom below the crystal."]}, "run_times": {"this_property": ["r²SCAN single point with electric field gradients (5 atoms, 500 k-points): 13 s on 4 vCPUs (Intel Xeon).", "r²SCAN single point (5 atoms, 500 k-points): 19 s on 4 vCPUs (Intel Xeon).", "Together these used 2.1 vCPU-minutes."]}}